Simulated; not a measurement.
{"material": "amorphous SiO₂/largely crystalline HfO₂ with an oxide layer of 75% Al and 25% Ti", "family": "dipole layers between amorphous silica and largely crystalline hafnia", "design": {"dopant": "Al", "codopant": "Ti", "share": 25}, "added_cations_1e14_per_cm2": {"Al": 5.44, "Ti": 1.81}, "method": "Learned potentials made this structure. NEP89 quenched the two films, and PET-MAD relaxed them, and then, with every mass set to 25 u, melted the middle of the stack at 5000 K, held it at 3200 K for 4.5 ps, cooled it to 1400 K in 9 ps and then to 100 K, and relaxed it. r²SCAN at 500 eV (PAW, Γ point, dipole correction) then relaxed it for up to 12 steps, towards 0.12 eV/Å. Atoms tagged 0 stayed where the potentials put them, and those tagged 2 moved as one body. The undoped stacks' and crystalline oxides' values were calculated beforehand in the DFT code, with the same PAW files. A threshold shift is the vacuum step of a blank, which is the same stack with a layer of HfO₂, less this stack's.", "check_against_measurements": "This method missed its check: for six elements, differences between mean shifts were 0.32 V off, where 0.25 was allowed and predicting no change gives 0.44. That supports a large change's direction, and not its size. The other quantities are unchecked. Measured with Al alone, in other stacks: +40 mV for each 10¹⁴/cm² (Suarez-Segovia et al., IEEE Electron Device Letters), and +0.12 V for 0.56 nm of its oxide (Zheng et al., IEEE Transactions on Electron Devices, 2022). Measured with Ti alone, in other stacks: about +0.25 V for 1 nm of its oxide (Maeng et al., Applied Physics Letters 96, 082905, 2010).", "limits": "There is no silicon channel, gate metal or fixed charge, and the layer was put at the interface by hand. The potentials have no explicit long-range electrostatics. PET-MAD's energies favour large dipoles more than r²SCAN's do, so it probably exaggerates differences between layers. The slab's free faces can set its gap. The melt's height is fixed by an assumed volume for each oxide, which the added thickness mostly repeats.", "note": "This is one small glass. Its step scatters from glass to glass by 0.6 to 1.2 V, depending on the layer, so only the mean of many is a prediction. A state's shares are as the DFT code divides it among the atoms, and another division would give other shares.", "zero_of_the_shifts": "The blank only adds HfO₂ to HfO₂, which should shift nothing, yet its vacuum step lies 0.26 ± 0.05 V from that of the stack with no layer, for an unknown cause. So the zero of these shifts is unsure by about that much, and those from the blank were mostly more negative than the measured ones.", "threshold_shift_of_all_cells_V": {"mean": 0.167, "standard_error": 0.069, "cells": 128, "mean_from_the_stack_with_no_layer": 0.431}, "r2SCAN": {"vacuum_step_hafnia_less_silica_eV": -1.884, "slab_gap_eV": 3.347, "highest_filled_state_shares": {"O": 0.95, "Si": 0.02, "Hf": 0.02, "Al": 0.01, "Ti": 0.0}, "lowest_empty_state_shares": {"O": 0.2, "Si": 0.0, "Hf": 0.03, "Al": 0.01, "Ti": 0.76}, "threshold_shift_V": 0.589, "largest_force_left_eV_per_angstrom": 0.057, "dopants": {"Al": {"effective_coordination_number": 4.18, "oxygen_bond_angstrom": 1.787, "share_of_its_oxygens_on_Si": 0.1, "share_of_its_oxygens_on_Hf": 0.8}, "Ti": {"effective_coordination_number": 4.28, "oxygen_bond_angstrom": 1.861, "share_of_its_oxygens_on_Si": 0.33, "share_of_its_oxygens_on_Hf": 0.56}}, "Si_O_Si_bridges": 44, "oxygens_on_one_Si": 8, "O_O_bonds": 0}, "structure_from_the_learned_potentials": {"cell_angstrom": [10.5, 10.5, 29.0], "elements": "O O Si O O O O Si O O O Si O O O Si O Si Si O O O O O O O Si O Si Si O O O Si O O Si O Si O Si O O O O Si O O Si O Si O O O O Si O O Si O O Si Si O O Si Si O Si Si O O O O Hf O O O O O O O O O Hf Hf O Hf Hf O O Hf O Hf O O O Hf O Hf Hf O O O O O O Hf Hf O O O Hf Hf O O Hf O Hf O O Hf O O O Hf O O O O Hf Hf O Hf O O O Hf O O O O Hf Hf O O Al O O O O Al Al Ti Al O O Al O O O Al O Ti O", "tags": "100010011000011001001011001001101010111110011001111100111000010011110011221211122212221211122112112121212221221112121211222212211112221121112121111111111111111111111", "positions_angstrom": [[6.562, 8.925, 10.077], [10.329, 9.98, 5.586], [3.38, 1.358, 6.289], [6.757, 5.049, 8.483], [0.491, 9.896, 10.235], [6.169, 8.656, 5.786], [4.841, 9.188, 7.968], [9.359, 1.968, 13.232], [0.592, 6.067, 15.22], [3.032, 5.545, 5.361], [8.821, 7.913, 5.662], [7.364, 7.682, 6.329], [7.902, 3.769, 6.514], [8.809, 7.268, 10.039], [5.873, 2.325, 12.939], [0.332, 0.782, 6.404], [10.494, 8.426, 7.694], [4.242, 2.014, 9.297], [10.331, 9.633, 8.783], [9.469, 2.91, 8.51], [10.477, 6.624, 11.966], [4.723, 3.605, 9.11], [4.81, 6.049, 10.018], [5.218, 0.701, 9.625], [10.488, 4.592, 6.806], [1.016, 7.548, 5.395], [10.233, 3.575, 9.785], [3.54, 8.05, 6.023], [9.413, 3.357, 6.949], [4.267, 7.196, 11.061], [9.319, 4.634, 10.63], [0.295, 0.471, 8.008], [1.885, 4.868, 13.16], [10.304, 8.426, 6.064], [2.791, 6.938, 11.686], [1.853, 0.997, 5.968], [0.335, 0.757, 11.146], [4.42, 9.379, 14.819], [3.056, 1.335, 12.046], [6.292, 4.843, 13.476], [1.75, 3.384, 13.754], [9.912, 2.078, 6.082], [6.963, 6.157, 6.025], [6.479, 4.098, 10.995], [0.93, 4.563, 9.28], [3.625, 4.202, 6.127], [1.872, 6.428, 7.526], [3.266, 2.011, 10.584], [7.891, 8.405, 9.345], [4.119, 8.677, 10.386], [5.716, 4.724, 9.707], [1.886, 3.423, 15.397], [3.558, 1.579, 7.896], [3.666, 2.724, 5.437], [4.135, 0.325, 12.621], [5.171, 9.565, 9.511], [0.349, 2.268, 10.5], [4.324, 0.111, 5.822], [2.386, 6.914, 6.042], [5.187, 4.408, 6.494], [7.48, 7.823, 7.928], [6.556, 6.396, 13.071], [4.714, 9.126, 6.367], [2.556, 3.998, 7.35], [1.629, 0.602, 12.074], [9.136, 6.162, 11.183], [6.753, 3.584, 12.538], [2.989, 2.529, 13.175], [6.7, 4.818, 6.871], [1.29, 4.928, 7.762], [9.032, 1.161, 14.566], [8.755, 9.735, 9.104], [6.358, 5.842, 23.575], [1.108, 8.596, 21.814], [4.655, 0.561, 19.546], [1.1, 5.868, 21.623], [9.816, 8.573, 16.285], [6.372, 9.799, 19.976], [7.544, 1.479, 17.146], [4.612, 8.598, 21.803], [4.61, 0.623, 21.618], [6.358, 0.592, 23.57], [6.786, 10.38, 14.434], [2.855, 5.843, 23.569], [9.86, 9.716, 22.112], [8.106, 1.879, 23.208], [2.797, 4.507, 19.959], [8.107, 7.128, 23.205], [0.832, 0.883, 19.51], [10.174, 3.401, 16.522], [5.431, 6.915, 18.206], [4.608, 1.881, 23.201], [4.606, 3.346, 21.812], [5.169, 1.035, 14.211], [6.353, 4.835, 19.996], [9.858, 8.281, 23.639], [2.765, 10.188, 20.003], [8.088, 0.631, 19.494], [6.356, 8.283, 23.627], [4.567, 5.713, 19.44], [4.608, 7.133, 23.196], [6.813, 8.93, 16.402], [6.356, 3.033, 23.636], [5.186, 2.112, 15.911], [1.104, 3.344, 21.812], [9.855, 5.839, 23.575], [8.114, 8.593, 21.814], [2.615, 8.791, 18.318], [9.853, 4.463, 22.105], [9.854, 3.031, 23.632], [9.837, 6.201, 17.963], [9.962, 4.76, 20.014], [6.406, 8.564, 18.273], [2.854, 4.464, 22.105], [7.957, 7.36, 19.003], [2.861, 8.282, 23.626], [1.15, 1.588, 16.427], [9.861, 0.59, 23.584], [8.21, 5.358, 19.248], [0.71, 7.968, 18.94], [2.855, 3.032, 23.632], [2.861, 9.715, 22.101], [8.113, 0.617, 21.627], [4.609, 5.868, 21.619], [2.951, 7.058, 19.379], [1.106, 1.879, 23.204], [2.862, 0.591, 23.569], [9.894, 0.936, 16.908], [7.9, 6.303, 12.183], [4.53, 9.576, 18.152], [5.847, 2.828, 17.605], [6.358, 4.464, 22.106], [8.104, 3.339, 21.812], [1.105, 7.13, 23.203], [9.872, 10.063, 20.024], [1.771, 4.949, 17.71], [8.105, 5.867, 21.623], [1.089, 5.936, 19.342], [1.552, 8.232, 14.009], [9.506, 0.819, 12.065], [1.103, 0.621, 21.623], [1.461, 10.42, 17.886], [6.364, 9.716, 22.101], [8.329, 10.445, 16.003], [8.304, 9.656, 18.112], [9.486, 2.029, 19.187], [0.804, 4.685, 16.239], [6.75, 7.331, 14.334], [2.127, 0.434, 15.197], [6.344, 1.773, 19.366], [2.226, 8.299, 16.4], [0.72, 7.739, 15.555], [2.702, 9.318, 14.925], [9.567, 8.062, 18.108], [8.984, 2.594, 17.479], [4.478, 4.376, 17.91], [7.733, 3.93, 17.857], [2.895, 3.572, 18.392], [0.297, 2.742, 13.432], [1.545, 2.407, 18.306], [8.298, 3.123, 12.791], [6.043, 8.789, 14.847], [5.325, 7.107, 12.279], [1.501, 6.61, 12.89], [4.005, 2.068, 18.481]]}, "structure_after_r2SCAN": {"cell_angstrom": [10.5, 10.5, 29.0], "elements": "O O Si O O O O Si O O O Si O O O Si O Si Si O O O O O O O Si O Si Si O O O Si O O Si O Si O Si O O O O Si O O Si O Si O O O O Si O O Si O O Si Si O O Si Si O Si Si O O O O Hf O O O O O O O O O Hf Hf O Hf Hf O O Hf O Hf O O O Hf O Hf Hf O O O O O O Hf Hf O O O Hf Hf O O Hf O Hf O O Hf O O O Hf O O O O Hf Hf O Hf O O O Hf O O O O Hf Hf O O Al O O O O Al Al Ti Al O O Al O O O Al O Ti O", "tags": "100010011000011001001011001001101010111110011001111100111000010011110011221211122212221211122112112121212221221112121211222212211112221121112121111111111111111111111", "positions_angstrom": [[6.553, 8.982, 10.057], [10.329, 9.98, 5.586], [3.38, 1.358, 6.289], [6.757, 5.049, 8.483], [0.477, 9.913, 10.245], [6.169, 8.656, 5.786], [4.841, 9.188, 7.968], [9.3, 1.944, 13.282], [0.423, 6.067, 15.396], [3.032, 5.545, 5.361], [8.821, 7.913, 5.662], [7.364, 7.682, 6.329], [7.902, 3.769, 6.514], [8.692, 7.245, 10.106], [5.805, 2.422, 13.065], [0.332, 0.782, 6.404], [10.494, 8.426, 7.694], [4.211, 2.03, 9.307], [10.331, 9.633, 8.783], [9.469, 2.91, 8.51], [10.639, 6.688, 11.794], [4.723, 3.605, 9.11], [4.818, 6.047, 10.01], [5.173, 0.716, 9.646], [10.488, 4.592, 6.806], [1.016, 7.548, 5.395], [10.216, 3.585, 9.794], [3.54, 8.05, 6.023], [9.413, 3.357, 6.949], [4.4, 7.217, 11.073], [9.329, 4.657, 10.659], [0.295, 0.471, 8.008], [1.76, 4.923, 13.293], [10.304, 8.426, 6.064], [3.014, 6.91, 11.871], [1.853, 0.997, 5.968], [0.302, 0.763, 11.17], [4.296, 9.387, 14.866], [3.004, 1.407, 12.077], [6.324, 4.922, 13.458], [1.648, 3.414, 13.851], [9.912, 2.078, 6.082], [6.963, 6.157, 6.025], [6.477, 4.109, 11.008], [0.926, 4.554, 9.278], [3.625, 4.202, 6.127], [1.872, 6.428, 7.526], [3.239, 2.061, 10.605], [7.866, 8.407, 9.35], [4.122, 8.674, 10.393], [5.72, 4.721, 9.705], [1.763, 3.432, 15.497], [3.558, 1.579, 7.896], [3.666, 2.724, 5.437], [4.098, 0.415, 12.66], [5.15, 9.586, 9.507], [0.301, 2.278, 10.535], [4.324, 0.111, 5.822], [2.386, 6.914, 6.042], [5.187, 4.408, 6.494], [7.48, 7.823, 7.928], [6.688, 6.465, 13.109], [4.714, 9.126, 6.367], [2.556, 3.998, 7.35], [1.602, 0.631, 12.094], [9.201, 6.189, 11.222], [6.728, 3.618, 12.564], [2.889, 2.592, 13.219], [6.7, 4.818, 6.871], [1.29, 4.928, 7.762], [8.942, 1.148, 14.62], [8.76, 9.718, 9.11], [6.187, 5.922, 23.71], [0.937, 8.676, 21.95], [4.489, 0.598, 19.672], [0.929, 5.948, 21.758], [9.682, 8.567, 16.34], [6.21, 9.826, 20.097], [7.394, 1.498, 17.223], [4.441, 8.677, 21.938], [4.439, 0.702, 21.753], [6.187, 0.671, 23.706], [6.67, 10.415, 14.529], [2.684, 5.923, 23.704], [9.69, 9.795, 22.247], [7.935, 1.958, 23.343], [2.625, 4.546, 20.089], [7.936, 7.207, 23.34], [0.679, 0.924, 19.634], [10.031, 3.396, 16.622], [5.199, 7.0, 18.342], [4.437, 1.96, 23.337], [4.436, 3.426, 21.948], [5.08, 1.09, 14.279], [6.182, 4.903, 20.126], [9.687, 8.36, 23.775], [2.59, 10.223, 20.132], [7.943, 0.645, 19.61], [6.185, 8.363, 23.762], [4.39, 5.758, 19.562], [4.437, 7.212, 23.332], [6.655, 8.96, 16.5], [6.185, 3.112, 23.771], [5.031, 2.13, 16.01], [0.933, 3.423, 21.947], [9.684, 5.918, 23.71], [7.943, 8.672, 21.95], [2.449, 8.828, 18.431], [9.682, 4.542, 22.24], [9.683, 3.11, 23.768], [9.669, 6.173, 18.072], [9.786, 4.812, 20.156], [6.231, 8.612, 18.37], [2.683, 4.544, 22.24], [7.753, 7.343, 19.028], [2.69, 8.362, 23.761], [1.007, 1.593, 16.533], [9.69, 0.67, 23.719], [8.038, 5.364, 19.352], [0.499, 8.005, 19.008], [2.684, 3.112, 23.767], [2.69, 9.795, 22.236], [7.942, 0.696, 21.762], [4.438, 5.947, 21.755], [2.743, 7.098, 19.505], [0.935, 1.959, 23.339], [2.691, 0.671, 23.704], [9.75, 0.936, 16.997], [8.154, 6.331, 12.429], [4.353, 9.631, 18.268], [5.685, 2.846, 17.707], [6.187, 4.544, 22.242], [7.933, 3.419, 21.947], [0.934, 7.209, 23.339], [9.714, 10.143, 20.179], [1.614, 4.963, 17.838], [7.934, 5.947, 21.758], [0.913, 5.97, 19.454], [1.484, 8.198, 14.085], [9.49, 0.799, 12.117], [0.932, 0.7, 21.758], [1.32, 10.464, 18.01], [6.193, 9.795, 22.236], [8.2, 10.472, 16.089], [8.17, 9.664, 18.231], [9.314, 2.053, 19.266], [0.66, 4.68, 16.359], [6.681, 7.379, 14.407], [1.967, 0.436, 15.281], [6.186, 1.779, 19.449], [2.083, 8.341, 16.499], [0.607, 7.73, 15.62], [2.584, 9.337, 15.018], [9.382, 8.022, 18.13], [8.823, 2.604, 17.565], [4.324, 4.414, 18.044], [7.567, 3.937, 17.974], [2.736, 3.605, 18.52], [0.218, 2.742, 13.51], [1.389, 2.44, 18.424], [8.253, 3.094, 12.798], [5.928, 8.82, 14.919], [5.616, 7.199, 12.133], [1.561, 6.658, 12.873], [3.846, 2.104, 18.611]]}, "run_times": ["melt and quench of 2 cells with the learned potential PET-MAD, 64 runs (165 atoms): 2,324 to 6,083 s each on 4 vCPUs (AMD EPYC, Intel Xeon).", "r²SCAN relaxation, 128 runs (165 atoms): 109 to 715 s each on 16 vCPUs (AMD EPYC, Intel Xeon).", "HSE06 single point, 4 runs (165 atoms): 461 to 932 s each on 16 vCPUs (AMD EPYC, Intel Xeon)."]}